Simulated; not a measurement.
{"formula": "Rh2CuSn", "space_group": "Fm-3m", "property": "relaxed structure and ground state", "method": {"name": "optB86b-vdW", "program": "VASP 6.6.1", "in_general": "The crystal is relaxed with density functional theory in VASP, a plane-wave PAW code, using optB86b-vdW, a nonlocal van der Waals functional, with spin. DFT starts from a learned potential's guess (PET-MAD or PET-OMat) where that lies near the starting structure, and from the starting structure too where the guess goes far. A few collinear magnetic orders are tried wherever a moment survives, and the relaxation keeps the starting symmetry unless such an order lowers it. All this is at 0 K, for perfectly ordered crystals, without zero-point energy, spin–orbit coupling or a Hubbard U. VASP gives the energies, forces and stresses, and our own optimiser moves the atoms and the cell, with the stress corrected for the finite cutoff."}, "values": {"volume_Å3_per_atom": 14.68, "density_g_per_cm3": 10.97, "formation_energy_eV_per_atom": -0.337, "band_gap_eV": 0.0, "magnetic_order": "none"}, "structure": {"cell": {"a": 6.171}, "sites": [["Rh", "8c", 0.25, 0.25, 0.25], ["Cu", "4a", 0, 0, 0], ["Sn", "4b", 0.5, 0.5, 0.5]], "relaxed_in": "optB86b-vdW", "starting_structure": "a measured one from the Crystallography Open Database", "before_relaxation": {"space_group": "Fm-3m", "cell": {"a": 6.146}, "sites": [["Rh", "8c", 0.25, 0.25, 0.25], ["Cu", "4a", 0, 0, 0], ["Sn", "4b", 0.5, 0.5, 0.5]]}}, "measured": ["Measured at an unlisted temperature: a = 6.146 Å (Suits, Solid State Communications 18, 423, 1976; COD 1525353). The relaxed volume is 1.2% larger."], "notes_on_the_results": {"notes": ["Relaxed Rh₂CuSn: space group Fm-3m, 4 atoms in the primitive cell, 14.68 Å³ per atom, 10.97 g/cm³", "Neighbours: Rh has 4 Cu at 2.67 Å, 4 Sn at 2.67 Å and 6 Rh at 3.09 Å. Cu has 8 Rh at 2.67 Å and 6 Sn at 3.09 Å. Sn has 8 Rh at 2.67 Å and 6 Cu at 3.09 Å.", "Formation energy: −0.337 eV per atom, from fcc Rh (space group Fm-3m), fcc Cu (space group Fm-3m) and white Sn (space group I4_1/amd; optB86b-vdW puts this form 23 meV per atom lower than grey Sn).", "Magnetism: no moments. No lower state came from starting with parallel spins.", "Band gap (optB86b-vdW): none, so it is a metal. The density of states at the Fermi level, averaged over about 0.1 eV, is 0.41 per eV per atom."]}, "run_times": {"this_calculation": ["VASP, optB86b-vdW single point, 3 runs (4 atoms, light settings): from 16 s (432 k-points) to 29 s (432 k-points, spin-polarised) on 16 vCPUs, summing to 68 s.", "The learned potential PET-OMat, finite-difference Hessian to precondition DFT's relaxation, 2 runs (4 atoms): 7 s each on 4 vCPUs (Intel Xeon).", "VASP, optB86b-vdW relaxation, 2 runs (4 atoms): 76 s (7×7×7 k-mesh, 4 steps) and 1.8 min (12×12×12 k-mesh, 3 steps) on 16 vCPUs (AMD EPYC).", "VASP, optB86b-vdW single point with band energies (4 atoms, 9×9×9 k-mesh, bands at 72 k-points): 37 s on 16 vCPUs (AMD EPYC).", "Together these used 78 vCPU-minutes."]}}